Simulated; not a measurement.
{"formula": "Pd2SeS", "space_group": "P-4m2", "property": "band gap", "method": {"name": "HSE06, without phonons or spin–orbit coupling, but for the values that name the coupling", "program": "dft", "known_error": "In our tests on nine compounds of Pd, Pt or Ir without moments, none an oxide, fluoride or chloride, HSE06 missed the measured gap by 0.3 eV on average, either way."}, "notes": ["The change that spin–orbit coupling makes to the gap is from HSE06 made self-consistent with it."], "caution": "The crystal's structure or ground state is in some doubt; see the notes after the results.", "values": {"band_gap_eV": 0.49, "gap_type": "indirect", "valence_top_at": "X", "conduction_bottom_at": "M", "least_direct_gap_eV": 0.82, "least_direct_gap_at": "M", "band_gap_with_spin_orbit_eV": 0.51, "least_direct_gap_with_spin_orbit_eV": 0.77}, "structure": {"cell": {"a": 3.584, "c": 6.328}, "sites": [["Pd", "2g", 0, 0.5, 0.2599], ["Se", "1a", 0, 0, 0], ["S", "1d", 0, 0, 0.5]], "relaxed_in": "r²SCAN", "starting_structure": "a calculated one, made by putting other elements into a structure from the Materials Project or the Crystallography Open Database and relaxing it with the learned potential PET-OMat"}, "ground_state": {"method": "r²SCAN", "program": "dft", "energy_above_hull_meV_per_atom": 35, "band_gap_eV": 0.0, "magnetic_order": "none"}, "notes_on_the_results": {"notes": ["The remaining notes are on the crystal's structure and ground state.", "The ground state's bands, in r²SCAN, touch or overlap only slightly, and that functional can close a real gap."]}, "run_times": {"this_property": ["HSE06 single point with band energies, 2 runs (4 atoms, 216 k-points): 13 s (bands at 7 k-points) and 14 s (bands at 3 k-points) on 16 vCPUs (Intel Xeon 6975P-C).", "HSE06 single point (4 atoms, 216 k-points): 9 s on 16 vCPUs (Intel Xeon Platinum 8488C).", "r²SCAN+SOC single point with band energies (4 atoms, 384 k-points, with a search for the band edges over many further k-points): 8 s on 16 vCPUs (AMD EPYC).", "HSE06+SOC single point with band energies, 2 runs (4 atoms, 216 k-points): 63 s (bands at 1 k-point) and 1.9 min (bands at 3 k-points) on 16 vCPUs (AMD EPYC).", "Together these used 59 vCPU-minutes."]}}